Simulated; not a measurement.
{"formula": "BaAuAs2", "space_group": "Cmcm", "property": "plasma frequency and Fermi velocity", "method": {"name": "r²SCAN+rVV10", "program": "The DFT code and BoltzTraP2 26.3.1", "known_error": "In our tests on 28 metals, its plasma frequencies missed the measured ones by 13% in the median and were mostly too high, most of all in the magnets Fe and FeSn, at 1.7 and 2.6 times the measured."}, "notes": ["BoltzTraP2 interpolated the bands from 2183 irreducible k-points. The sums over the Fermi surface are at 300 K, without spin–orbit coupling. The plasma frequency is Drude's, unscreened. All electrons are taken to have one mean free path λ, which isn't calculated. Correlations that make electrons heavier are left out."], "structure": {"cell": {"a": 4.79, "b": 17.317, "c": 4.766}, "sites": [["Ba", "4c", 0, 0.1052, 0.25], ["Au", "4c", 0, 0.3165, 0.25], ["As", "4c", 0, 0.4691, 0.25], ["As", "4c", 0, 0.75, 0.25]], "relaxed_in": "r²SCAN+rVV10", "starting_structure": "a calculated one from the Alexandria database"}, "values": {"plasma_frequency_eV": 4.71, "rms_fermi_velocity_1e5_m_per_s": 7.46, "resistivity_times_mean_free_path_1e-16_ohm_m2": 17.8, "lowest_plasma_frequency_eV": 1.72, "highest_plasma_frequency_eV": 6.34, "resistivity_times_mean_free_path_along_best_axis_1e-16_ohm_m2": 10.4, "resistivity_times_mean_free_path_along_worst_axis_1e-16_ohm_m2": 90.2}, "ground_state": {"method": "r²SCAN+rVV10", "program": "dft", "energy_above_hull_meV_per_atom": 48, "magnetic_order": "none"}, "notes_on_the_results": {"notes": ["The plasma frequency is 6.34 eV along c, 4.85 along a and 1.72 along b, with a root mean square of 4.71. On their own k-mesh, these sums have 0.38 states per eV and atom at the Fermi level.", "The resistivity times λ is 10.4 × 10⁻¹⁶ Ω m² along c, 16.3 along a and 90.2 along b, with a harmonic mean of 17.8.", "The remaining notes are on the crystal's structure and ground state.", "The crystal's relaxation began in space group P2_1/m with 8 atoms in the primitive cell, and ended within 0.03 Å of the higher symmetry of space group Cmcm."]}, "run_times": {"this_property": ["r²SCAN+rVV10 single point with band energies, 8 runs (8 atoms, 216 k-points): from 12 s (bands at 117 k-points) to 25 s (bands at 1,092 k-points) on 16 vCPUs (AMD EPYC), summing to 2.3 min.", "BoltzTraP2, band interpolation and Boltzmann transport, 4 runs (8 atoms, 5 bands): from 4 s (117 irreducible k-points) to 20 s (2,183 irreducible k-points) on 4 vCPUs (AMD EPYC), summing to 34 s.", "Together these used 39 vCPU-minutes."]}}